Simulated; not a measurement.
{"material": "amorphous In₅₉Si₂₉Sn₁₂ oxide", "family": "amorphous oxide semiconductors", "design": {"base": "In", "second": "Sn", "second_percent": 12, "third": "Si", "third_percent": 29, "fourth": null, "fourth_percent": 0}, "nominal_atomic_percent": {"In": 21.81, "O": 63.03, "Si": 10.72, "Sn": 4.44}, "method": "One cell of this glass, which learned potentials quenched from the melt and DFT then relaxed. One cell's values scatter about the glass's. Springs kept the hot anions from pairing. So fast a quench leaves more disorder than a real glass has, and the composition may really crystallise or unmix. VASP then calculated the cells in r²SCAN+rVV10 at one k-point, without spin. A cell counts as relaxed if no force is over 0.15 eV/Å. A learned potential proposes how the ions follow a strain or a field, and directions in which it slides are pinned. That can leave one cell's modulus a fifth too high. The moduli are Voigt's averages, an upper bound. Neighbours are counted within 1.32 times the cation's usual distance to its three nearest anions, and their means are over the cations. The mean bond length averages each kind of bond's median. The formation energy is from the elements' crystals and molecules, whose runs had their own cutoff and k-meshes, with no correction. The electrons' responses are plain r²SCAN's. ε∞ is from our DFT code, by perturbation theory on a 3×3×3 mesh, with the cells as VASP had relaxed them. The ions' part of κ is VASP's, with Born charges from a finite field at one k-point. The spectrum is VASP's, of independent electrons on a 3×3×3 mesh, with the empty bands raised by HSE06's shift. Tauc's line is fitted where α is 30,000 to 200,000 per cm, and no gap is given where it ends well below the cells' lowest transitions. The index is at 633 nm, from our DFT code's ε∞, with that spectrum's dispersion.", "check_against_measurements": {"summary": "Against measurements on dense films and bulk glasses of oxides and oxynitrides, this method's mean error, and its root-mean-square error in a change, were: density 1% low and 5% (45 cases); Young's modulus 18% low and 21% (29 cases); index 1% high and 3% (34 cases); dielectric constant κ 3% low and 37% (76 cases); Tauc gap 13% low and 23% (31 cases, and 1 with no value). Over amorphous materials of all sorts, they were 1% high and 2% for 50 bond lengths, and 1% high and 13% for 53 coordination numbers. No formation energy or thermal conductivity was compared. Those cases had ε∞ from VASP's finite field at one k-point, so the index and κ with our DFT code's ε∞ haven't been compared with measurements.", "properties": {"density": {"bar": "met", "least_change_taken_as_resolved": "12%"}, "Young's modulus": {"bar": "missed, with an error in a change of 21% (23% among films), against a bar of 11% and 64% for predicting no change", "least_change_taken_as_resolved": "26%"}, "refractive index": {"bar": "missed, with an error in a change of 4.1% among films, against a bar of 3.5% and 19% for predicting no change", "least_change_taken_as_resolved": "7%"}, "dielectric constant κ": {"bar": "missed, with an error in a change of 37% (45% among films), against a bar of 15% and 90% for predicting no change", "least_change_taken_as_resolved": "57%"}, "mean bond length": {"bar": "missed, with an error in a change of 2.7% among films, against a bar of 2% and 22% for predicting no change", "least_change_taken_as_resolved": "4%"}, "mean coordination number": {"bar": "missed, with an error in a change of 13% (15% among films), against a bar of 10% and 69% for predicting no change", "least_change_taken_as_resolved": "17%"}}}, "atoms_in_the_cell": {"In": 22, "O": 63, "Si": 10, "Sn": 5}, "density_g_per_cm3": 5.448, "youngs_modulus_gpa": 90.712, "mean_coordination": 5.162, "mean_bond_length_angstrom": 2.029, "formation_energy_ev_per_atom": -2.121, "static_dielectric_constant": 12.9, "refractive_index": 1.919, "bulk_modulus_gpa": 82.297, "shear_modulus_gpa": 34.458, "electronic_dielectric_constant": 3.557, "hse06_gap_between_levels_at_gamma_ev": 3.044, "failures": [], "structure_from_the_learned_potential": {"cubic_cell_side_angstrom": 11.059, "positions_angstrom": {"In": [[3.699, 1.652, 0.92], [0.435, 6.968, 0.258], [7.9, 7.791, 4.619], [6.842, 0.653, 3.128], [6.158, 4.314, 10.299], [0.941, 0.519, 10.442], [8.623, 5.817, 1.423], [10.941, 9.066, 8.041], [9.562, 3.569, 9.858], [3.068, 2.977, 8.989], [9.435, 2.933, 4.201], [4.823, 9.572, 4.732], [6.619, 1.272, 10.948], [10.729, 9.21, 2.811], [2.093, 0.548, 3.362], [4.276, 6.132, 1.086], [10.055, 5.715, 6.632], [7.129, 4.425, 6.678], [2.473, 0.16, 6.939], [1.982, 5.039, 6.082], [8.536, 0.598, 8.243], [1.965, 8.214, 5.465]], "O": [[3.493, 6.649, 5.092], [7.811, 10.955, 10.002], [5.886, 2.73, 5.974], [0.718, 8.903, 1.134], [2.13, 2.213, 10.611], [0.966, 6.765, 6.587], [10.284, 1.88, 11.036], [10.756, 1.749, 5.802], [4.549, 5.703, 10.041], [10.097, 5.409, 10.689], [9.645, 6.562, 4.673], [3.398, 7.638, 8.526], [3.42, 9.485, 6.193], [10.434, 2.29, 2.563], [2.199, 0.052, 1.173], [0.4, 4.037, 7.137], [8.921, 4.047, 5.786], [0.589, 4.96, 4.378], [8.036, 4.363, 2.847], [7.346, 9.353, 0.965], [1.352, 1.745, 7.955], [2.083, 10.178, 8.744], [5.435, 0.558, 1.388], [3.068, 4.91, 8.062], [10.426, 10.43, 9.62], [9.947, 10.834, 1.413], [8.503, 1.021, 4.47], [9.837, 2.252, 8.227], [3.445, 5.299, 2.745], [0.689, 9.888, 6.28], [8.051, 1.482, 1.581], [6.27, 8.533, 5.981], [0.847, 7.669, 3.786], [3.482, 9.222, 10.635], [7.11, 7.859, 8.554], [5.018, 8.021, 1.658], [3.237, 2.187, 2.843], [9.81, 7.355, 7.962], [9.454, 7.887, 10.858], [6.454, 9.427, 3.397], [4.823, 2.603, 10.45], [5.271, 6.322, 7.467], [0.283, 10.897, 3.798], [7.396, 5.972, 10.803], [3.069, 9.586, 3.32], [5.967, 2.782, 3.301], [8.644, 4.945, 8.333], [9.237, 10.248, 7.006], [7.47, 7.242, 2.577], [7.685, 2.959, 10.372], [1.098, 8.021, 9.571], [4.066, 1.724, 7.662], [5.3, 0.498, 4.523], [7.513, 6.443, 6.291], [5.826, 4.687, 1.412], [10.505, 6.312, 2.186], [2.711, 1.306, 5.242], [6.602, 1.13, 8.05], [9.24, 9.316, 4.217], [5.865, 3.712, 8.222], [3.628, 4.116, 5.108], [5.74, 5.292, 4.045], [2.456, 7.048, 0.852]], "Si": [[6.53, 8.5, 2.031], [6.401, 4.283, 2.883], [9.673, 1.438, 1.442], [10.992, 6.295, 3.772], [6.472, 7.412, 7.153], [0.066, 2.447, 7.218], [4.046, 6.156, 8.547], [2.566, 8.732, 9.407], [5.605, 2.228, 7.516], [4.074, 5.444, 4.183]], "Sn": [[8.585, 6.713, 9.383], [10.005, 10.911, 5.29], [4.377, 2.28, 4.556], [9.01, 9.801, 11.017], [2.785, 9.021, 1.408]]}}, "structure_relaxed_by_dft": {"cubic_cell_side_angstrom": 11.035, "positions_angstrom": {"In": [[3.689, 1.646, 0.925], [0.436, 6.94, 0.242], [7.866, 7.78, 4.605], [6.834, 0.654, 3.146], [6.152, 4.29, 10.269], [0.948, 0.511, 10.413], [8.588, 5.814, 1.413], [10.912, 9.038, 8.01], [9.548, 3.557, 9.829], [3.07, 2.971, 8.975], [9.464, 2.956, 4.184], [4.803, 9.562, 4.743], [6.615, 1.261, 10.963], [10.681, 9.16, 2.794], [2.049, 0.577, 3.355], [4.271, 6.118, 1.081], [10.016, 5.706, 6.603], [7.1, 4.421, 6.653], [2.468, 0.166, 6.93], [1.967, 5.028, 6.064], [8.529, 0.598, 8.232], [1.966, 8.223, 5.425]], "O": [[3.528, 6.687, 5.067], [7.769, 10.92, 9.971], [5.836, 2.764, 5.949], [0.711, 8.871, 1.121], [2.12, 2.221, 10.597], [0.958, 6.759, 6.54], [10.272, 1.87, 11.006], [10.751, 1.749, 5.778], [4.527, 5.677, 10.021], [10.086, 5.394, 10.647], [9.615, 6.563, 4.654], [3.397, 7.628, 8.499], [3.414, 9.47, 6.214], [10.466, 2.259, 2.566], [2.194, 0.046, 1.175], [0.398, 4.04, 7.13], [8.898, 4.037, 5.774], [0.547, 4.912, 4.355], [8.044, 4.342, 2.836], [7.337, 9.35, 0.977], [1.352, 1.746, 7.948], [2.09, 10.184, 8.757], [5.42, 0.545, 1.42], [3.051, 4.901, 8.038], [10.4, 10.412, 9.584], [9.938, 10.798, 1.399], [8.497, 1.042, 4.459], [9.818, 2.247, 8.203], [3.47, 5.279, 2.746], [0.696, 9.878, 6.27], [8.052, 1.477, 1.595], [6.24, 8.52, 5.973], [0.853, 7.633, 3.762], [3.477, 9.172, 10.632], [7.087, 7.853, 8.553], [4.989, 8.014, 1.666], [3.218, 2.2, 2.836], [9.779, 7.337, 7.932], [9.427, 7.866, 10.828], [6.43, 9.405, 3.405], [4.823, 2.579, 10.435], [5.272, 6.291, 7.461], [0.276, 10.832, 3.79], [7.367, 5.96, 10.774], [3.037, 9.554, 3.352], [5.954, 2.771, 3.288], [8.603, 4.923, 8.315], [9.211, 10.214, 6.987], [7.442, 7.228, 2.566], [7.679, 2.932, 10.342], [1.096, 8.0, 9.534], [4.053, 1.704, 7.658], [5.284, 0.507, 4.54], [7.498, 6.442, 6.28], [5.835, 4.687, 1.409], [10.464, 6.307, 2.169], [2.687, 1.32, 5.234], [6.604, 1.088, 7.93], [9.198, 9.303, 4.201], [5.859, 3.68, 8.21], [3.615, 4.134, 5.105], [5.76, 5.28, 4.056], [2.442, 7.01, 0.864]], "Si": [[6.504, 8.495, 2.029], [6.405, 4.267, 2.881], [9.676, 1.425, 1.443], [10.956, 6.271, 3.752], [6.453, 7.407, 7.147], [0.073, 2.446, 7.201], [4.033, 6.142, 8.526], [2.565, 8.72, 9.387], [5.592, 2.207, 7.481], [4.093, 5.456, 4.186]], "Sn": [[8.562, 6.692, 9.353], [9.974, 10.89, 5.276], [4.353, 2.285, 4.544], [8.988, 9.78, 10.978], [2.769, 8.987, 1.429]]}}, "run_times": ["r²SCAN response to a field in our DFT code, 4 runs (100 to 103 atoms): 27 to 30 s each on one H100."]}